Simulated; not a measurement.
{"formula": "C16H13ClN2S", "space_group": "P-1", "property": "spin–orbit splittings at the band edges", "method": {"name": "r²SCAN with spin–orbit coupling", "program": "dft", "known_error": "In our tests on 11 semiconductors with no atom heavier than tellurium, r²SCAN's split-off energies were typically 5% under the measured ones (in Carrier and Wei, arXiv:cond-mat/0403409), while its gaps are usually too narrow, and its spin splittings have had only one test against measurement (Sakano et al., arXiv:1205.3005)."}, "notes": ["The bands, and so the gap, were made self-consistent with spin–orbit coupling, with no atom moved.", "The crystal has an inversion, which with time reversal keeps every level twofold, so no band's spins are split.", "Coordinates of k are in the reciprocal axes of the conventional cell."], "caution": "The crystal's structure or ground state is in some doubt; see the notes after the results.", "values": {"r²SCAN_gap_without_the_coupling_eV": 1.85, "r²SCAN_gap_with_the_coupling_eV": 1.85, "valence_top_at": "zone-boundary point k = (0.5, 0.5, 0)", "conduction_bottom_at": "Γ", "valence_spin_splitting_meV": 0, "valence_spin_splitting_coefficient_α_eV_Å": 0, "conduction_spin_splitting_meV": 0, "conduction_spin_splitting_coefficient_α_eV_Å": 0}, "structure": {"cell": {"a": 8.062, "b": 8.636, "c": 10.164, "alpha": 85.66, "beta": 83.37, "gamma": 71.85}, "sites": [["C", "2i", 0.0183, 0.1872, 0.3899], ["C", "2i", 0.0277, 0.6464, 0.6497], ["C", "2i", 0.0649, 0.3979, 0.2353], ["C", "2i", 0.1496, 0.0721, 0.3188], ["C", "2i", 0.1653, 0.5259, 0.5753], ["C", "2i", 0.1956, 0.283, 0.1624], ["C", "2i", 0.1829, 0.847, 0.9341], ["C", "2i", 0.238, 0.1201, 0.2047], ["C", "2i", 0.2722, 0.9756, 0.8861], ["C", "2i", 0.3003, 0.6747, 0.9019], ["C", "2i", 0.3139, 0.9776, 0.7353], ["C", "2i", 0.3812, 0.446, 0.4042], ["C", "2i", 0.4057, 0.6705, 0.7705], ["C", "2i", 0.41, 0.8078, 0.6952], ["C", "2i", 0.4697, 0.6294, 0.2306], ["C", "2i", 0.478, 0.4737, 0.2871], ["H", "2i", 0.0537, 0.8464, 0.5216], ["H", "2i", 0.0608, 0.8735, 0.8878], ["H", "2i", 0.1482, 0.8531, 0.0412], ["H", "2i", 0.1857, 0.944, 0.3501], ["H", "2i", 0.19, 0.0964, 0.9164], ["H", "2i", 0.1906, 0.399, 0.6121], ["H", "2i", 0.1921, 0.0255, 0.6867], ["H", "2i", 0.2219, 0.591, 0.9049], ["H", "2i", 0.2635, 0.321, 0.0735], ["H", "2i", 0.3401, 0.0289, 0.1496], ["H", "2i", 0.3947, 0.9496, 0.9324], ["H", "2i", 0.3911, 0.6278, 0.9782], ["H", "2i", 0.3928, 0.0589, 0.7046], ["N", "2i", 0.2547, 0.5639, 0.4712], ["N", "2i", 0.4773, 0.7514, 0.1782], ["S", "2i", 0.4463, 0.237, 0.446], ["Cl", "2i", 0.0162, 0.6007, 0.1784]], "relaxed_in": "r²SCAN+rVV10", "starting_structure": "a measured one from the Crystallography Open Database"}, "ground_state": {"method": "r²SCAN+rVV10", "program": "dft", "energy_above_hull_meV_per_atom": 253, "magnetic_order": "none"}, "notes_on_the_results": {"notes": ["Without the coupling, neither edge is a threefold level that lies clear of the other bands, so no split-off energy is given.", "The remaining notes are on the crystal's structure and ground state.", "Its volume ends 8% smaller than in the measured structure from which it began. The calculation leaves out thermal and zero-point expansion.", "In our tests on crystals of molecules, so narrow a gap in r²SCAN+rVV10 was typically 25 to 40% narrower than HSE06's, which may itself be too narrow."]}, "run_times": {"this_property": ["r²SCAN single point, 2 runs (66 atoms): 13 s (18 k-points) and 14 s (60 k-points) on 16 vCPUs.", "r²SCAN single point with band energies, 3 runs (66 atoms, 18 k-points): from 28 s (bands at 30 k-points) to 35 s (bands at 65 k-points) on 16 vCPUs (Intel Xeon), summing to 96 s.", "r²SCAN+SOC single point with band energies (66 atoms, 18 k-points, with a search for the band edges over many further k-points): 46 s on 16 vCPUs (Intel Xeon).", "Together these used 45 vCPU-minutes."]}}